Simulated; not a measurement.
{"formula": "Ni(N2H4)3(NO3)2", "space_group": "P-3c1", "property": "relaxed structure and formation energy", "method": {"name": "r²SCAN+rVV10", "program": "dft", "known_error": "On molecular and organic crystals with hydrogen in our tests, none with a Hubbard U, it put 14 formation energies 0.1 eV per atom below their measured enthalpies, and made volumes 5% too small, on average. Its competing phases and elements may have used one too. Put on one zero, their energies agreed within 0.13 meV per atom in nine of ten, but about one magnetic run in fifty ended in another state."}, "notes": ["The hull is built from a list of measured and predicted phases of these elements, in the same method. Most of those were relaxed by a learned potential and then loosely by DFT, which in a few left the potential's cell as it was.", "In our tests the cohesive energies of 22 transition metals missed by 0.4 eV per atom on average, and a compound carries its elements' errors in proportion.", "The formation energy leaves out zero-point energy, which matters with so much hydrogen, and in our tests those of compounds rich in N–H bonds lay 0.06 to 0.19 eV per atom below their measured enthalpies.", "A label such as N1 counts that element's sites, in the structure's order.", "Our list of phases has no other structure of this formula, so none was compared.", "Without a U, the gap in r²SCAN+rVV10 of a compound with moments on an open d shell can be several times too narrow.", "r²SCAN+rVV10 can choose the wrong magnetic order, or give one to a crystal that really has none."], "structure": {"cell": {"a": 8.02, "c": 7.428}, "sites": [["Ni", "2b", 0, 0, 0], ["O", "12g", 0.1581, 0.5411, 0.1243], ["N", "4d", "1/3", "2/3", 0.1239], ["N", "12g", 0.0461, 0.2367, 0.8378], ["H", "12g", 0.006, 0.3254, 0.8999], ["H", "12g", 0.1346, 0.3238, 0.3111]], "relaxed_in": "r²SCAN+rVV10", "before_relaxation": {"source": "a measured one from the Crystallography Open Database", "space_group": "P-3c1", "cell": {"a": 8.117, "c": 7.531}, "sites": [["Ni", "2b", 0, 0, 0], ["O", "12g", 0.1638, 0.5456, 0.1227], ["N", "4d", "1/3", "2/3", 0.1207], ["N", "12g", 0.0445, 0.2337, 0.839], ["H", "12g", 0.016, 0.313, 0.899], ["H", "12g", 0.153, 0.317, 0.307]]}}, "values": {"formation_energy_eV_per_atom": -0.358, "energy_above_hull_meV_per_atom": 377, "cohesive_energy_eV_per_atom": 3.63, "band_gap_eV": 2.66, "gap_is_direct": false, "least_direct_gap_eV": 2.68, "density_g_per_cm3": 2.24, "volume_Å3_per_atom": 7.66, "magnetic_order": "antiferromagnetic", "kind_of_order_is_decided_in_this_method": true, "net_moment_μB_per_formula_unit": 0.0, "dimensions_of_bonding": 1, "is_polar": false, "nearest_neighbours_Å": {"N–H": 1.02, "O–N": 1.25, "Ni–N": 2.12}, "neighbours": {"Ni": "6 N at 2.12 Å [NiN₆ octahedron]", "O": "1 N at 1.25 Å", "N1": "3 O at 1.25 Å", "N2": "2 H at 1.02 and 1.03 Å (104° apart), 1 N at 1.45 Å and 1 Ni at 2.12 Å (N–N–Ni 116°)", "H1": "1 N at 1.03 Å, facing 1 O at 2.08 Å (N–H···O 145°)", "H2": "1 N at 1.02 Å, facing 1 O at 2.16 Å (N–H···O 142°)"}, "shortest_distances_of_other_pairs_Å": {"Ni–Ni": 3.71}, "lowest_mixture_of_other_formulas": [{"formula": "H2O", "space_group": "R-3", "share_of_atoms": 0.37, "formation_energy_eV_per_atom": -1.067, "structure_is_from": "the Materials Project"}, {"formula": "N2", "space_group": "P4_2/mnm", "share_of_atoms": 0.272, "formation_energy_eV_per_atom": -0.047, "structure_is_from": "the Materials Project"}, {"formula": "Ni(OH)2", "space_group": "Cm", "share_of_atoms": 0.185, "formation_energy_eV_per_atom": -1.135, "structure_is_from": "OQMD"}, {"formula": "NH3·H2O", "space_group": "Pbca", "share_of_atoms": 0.173, "formation_energy_eV_per_atom": -0.675}], "energy_above_that_mixture_meV_per_atom": 377}, "measured": ["Measured at 150 K: a = 8.117 Å and c = 7.531 Å (Journal of the American Chemical Society, 2012; COD 4117336). The relaxed volume is 3.7% smaller. In the measured cell, the relaxed fractional coordinates put every atom but H within 0.05 Å of its measured place, and every H within 0.19 Å. A measured place of H is often rough, above all where it was found with X-rays, which hardly see H and put it too near the atom that it is bonded to. One N atom's 3 nearest O in the measured crystal lie at a mean of 1.23 Å, and in the relaxed one the same atoms lie at a mean of 1.25 Å. Either the calculation or the measurement may be at fault, since published coordinates are often much less sure than the cell.", "Measured on Ni(N2H4)3(NO3)2 (phase not stated): formation enthalpy -448.7 kJ/mol (298 K).", "Measured on Ni(N2H4)3(NO3)2 (phase not stated): formation enthalpy -448.7 kJ/mol, or -0.1722 eV/atom (298 K).", "Measured: volume 7.96 Å³/atom (150 K, diffraction)."], "notes_on_the_results": {"notes": ["DFT reaches this structure both by itself and after a learned potential has taken the relaxation's first steps. No distortion of lower symmetry was looked for, except any that an order of spins or orbitals brings, so the crystal may be unstable against one.", "The strongest bonds, judged by their lengths, form chains and separate NO₃ groups, and the shortest contact between those is O–H at 2.08 Å. Between atoms other than H it is O–O at 2.88 Å.", "The formation energy is relative to ferromagnetic fcc Ni, O₂ molecules, N₂ molecules and H₂ molecules.", "The relaxed crystal is itself among the listed phases, and the Materials Project or the COD lists a sample in its space group.", "The band gap is indirect, from L to a point near k = (0, 0, 0.22). The least direct gap lies at a point near k = (0.07, 0, 0.28). Here k is in the reciprocal axes of the conventional cell."]}, "run_times": {"relaxation_and_ground_state": ["The learned potential PET-OMat, first guess at the structure, which DFT may not use (54 atoms): 17 s on 4 vCPUs (Intel Xeon).", "r²SCAN+rVV10 single point, 10 runs (spin-polarised): from 8 s (54 atoms, 18 k-points, light settings) to 35 s (108 atoms, 24 k-points, light settings) on 16 vCPUs (AMD EPYC), summing to 2.4 min.", "r²SCAN+rVV10 single point (54 atoms, 18 k-points, light settings): 14 s on 4 vCPUs (AMD EPYC).", "r²SCAN+rVV10 relaxation, 4 runs (54 atoms, spin-polarised): from 20 s (18 k-points, 8 steps) to 27 s (5×5×5 k-mesh, 4 steps) on 16 vCPUs (AMD EPYC), summing to 96 s.", "r²SCAN+rVV10 single point with band energies, 2 runs (54 atoms, 5×5×5 k-mesh, spin-polarised): 29 s (bands at 49 k-points) and 36 s (bands at 52 k-points) on 16 vCPUs (AMD EPYC).", "Together these used 83 vCPU-minutes."]}}